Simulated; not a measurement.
{"formula": "C30H36Br2N2O4", "space_group": "P-1", "property": "refractive index and optical absorption", "method": {"name": "r²SCAN+rVV10 by independent particles, moved to HSE06's gap, without excitons, local fields, phonons or spin–orbit coupling", "program": "dft", "known_error": "In our tests on three crystals of molecules or rare-gas atoms the refractive index was 6 to 9% too high, partly because their relaxed cells are denser than the measured ones."}, "notes": ["Local fields, which are strong in a molecule or a molecular ion, would lower the index most along its bonds, and can halve the birefringence, though they hardly changed a carbonate's.", "The onsets rest on HSE06's gap, which is too narrow in such crystals, and leave out excitons, which lower a real edge and so take back much of that error, or reverse it. In our two tests, that gap lay 0.3 and 0.4 eV above the measured edge of absorption.", "Coordinates of k are in the reciprocal axes of the conventional cell."], "caution": "The crystal's structure or ground state is in some doubt; see the notes after the results.", "values": {"refractive_index_at_long_wavelengths": 1.8, "electronic_permittivity": 3.27, "refractive_index_at_589_nm": 1.92, "refractive_index_at_589_nm_by_polarisation": {"at 45° from a": 1.58, "at 40° from b": 2.02, "at 47° from a": 2.14}, "birefringence_at_long_wavelengths": 0.411, "birefringence_at_589_nm": 0.56, "abbe_number": null, "onset_of_direct_absorption_at_1_per_μm_eV": 2.59, "onset_above_band_gap_eV": 0.02, "onset_of_direct_absorption_at_10_per_μm_eV": 3.03, "direct_absorption_at_589_nm_per_μm": 0, "efficiency_of_an_ideal_solar_cell_0.5_μm_thick_by_direct_absorption_percent": 10.8}, "structure": {"cell": {"a": 4.519, "b": 8.245, "c": 18.203, "alpha": 86.94, "beta": 85, "gamma": 89.33}, "sites": [["C", "2i", 0.0407, 0.0674, 0.4756], ["C", "2i", 0.0559, 0.6438, 0.5666], ["C", "2i", 0.1162, 0.7857, 0.515], ["C", "2i", 0.1523, 0.4622, 0.253], ["C", "2i", 0.168, 0.5907, 0.1226], ["C", "2i", 0.196, 0.7188, 0.9918], ["C", "2i", 0.2342, 0.8443, 0.8607], ["C", "2i", 0.2466, 0.6074, 0.2014], ["C", "2i", 0.2539, 0.4819, 0.3294], ["C", "2i", 0.2707, 0.0554, 0.4179], ["C", "2i", 0.2672, 0.7355, 0.0713], ["C", "2i", 0.3091, 0.8599, 0.9399], ["C", "2i", 0.3364, 0.7725, 0.4583], ["C", "2i", 0.356, 0.2029, 0.3712], ["C", "2i", 0.4098, 0.9055, 0.4092], ["H", "2i", 0.0452, 0.2926, 0.0099], ["H", "2i", -0.0062, 0.8452, 0.8569], ["H", "2i", 0.0726, 0.4254, 0.8777], ["H", "2i", 0.089, 0.5524, 0.7431], ["H", "2i", 0.1455, 0.7191, 0.2229], ["H", "2i", 0.1454, 0.5865, 0.3544], ["H", "2i", 0.1632, 0.8467, 0.0925], ["H", "2i", 0.2176, 0.974, 0.9608], ["H", "2i", 0.2485, 0.3508, 0.2307], ["H", "2i", 0.2702, 0.4792, 0.1014], ["H", "2i", 0.292, 0.6047, 0.9718], ["H", "2i", 0.3201, 0.7303, 0.8388], ["H", "2i", 0.3286, 0.9429, 0.8238], ["H", "2i", 0.4552, 0.6584, 0.4527], ["H", "2i", 0.4875, 0.6241, 0.2012], ["H", "2i", 0.4935, 0.4974, 0.3268], ["H", "2i", 0.4496, 0.1313, 0.0586], ["H", "2i", 0.5076, 0.7518, 0.0726], ["O", "2i", 0.2044, 0.5194, 0.5629], ["O", "2i", 0.4268, 0.7915, 0.6735], ["N", "2i", 0.1798, 0.3414, 0.3804], ["Br", "2i", 0.3036, 0.1389, 0.6691]], "relaxed_in": "r²SCAN+rVV10", "starting_structure": "a measured one from the Crystallography Open Database"}, "ground_state": {"method": "r²SCAN+rVV10", "program": "dft", "energy_above_hull_meV_per_atom": 159, "magnetic_order": "none"}, "notes_on_the_results": {"notes": ["Every transition is moved up by 0.60 eV, which makes the least direct gap 2.59 eV, as in HSE06. The band gap in HSE06 is 2.57 eV, and without phonons nothing is absorbed between the two.", "The transition across r²SCAN+rVV10's least direct gap, at the zone-boundary point k = (0.5, 0.5, 0), is weak: its Kane energy 2|p|²/m is 0.73 eV, as a mean over polarisations. The first transition at that point whose mean Kane energy is 1 eV or more lies 2.25 eV higher.", "Some polarisation reaches 1 per μm at 2.59 eV, and at 3.29 eV all of them do, a spread of 0.70 eV. The first polarisation lies at 25° from b and the last at 41° from c, 84° apart.", "Up to 10 eV, the mean ε₂, smoothed by 0.1 eV, has 6 peaks, of which the lowest in energy and the most prominent are 2.5 at 3.3 eV, 2.5 at 4.9 eV, 1.7 at 6.4 eV and 2.4 at 10.0 eV.", "The mean index rises by 0.2780 from 656 to 486 nm, for an Abbe number of 3.3, which doesn't count, since the crystal absorbs at or near those wavelengths.", "The mean indices, the absorption, its onsets and the efficiency are from n and k averaged over the three principal polarisations, whose permittivities are the eigenvalues of the complex tensor. The electronic permittivity is the mean of those eigenvalues in the static limit, and so needn't be the mean index squared.", "Sunlight (AM1.5G) offers 5.4 mA/cm² above the band gap of 2.57 eV, of which a film 500 nm thick on a mirror, with no reflection at its front, absorbs 5.2. With only the radiative loss of a perfect absorber with that gap, a film's efficiency would be 10.8%.", "The remaining notes are on the crystal's structure and ground state.", "In our tests on crystals of molecules, so narrow a gap in r²SCAN+rVV10 was typically 25 to 40% narrower than HSE06's, which may itself be too narrow."]}, "run_times": {"this_property": ["HSE06 single point with band energies (74 atoms, 18 k-points, bands at 8 k-points): 72 s on 32 vCPUs (Intel Xeon).", "r²SCAN+rVV10 single point with independent-particle optics (74 atoms, 30 k-points, 272 bands, k·p interpolation between the k-points): 33 s on 16 vCPUs (AMD EPYC).", "r²SCAN+rVV10 single point with independent-particle optics (74 atoms, 30 k-points, 1 k-point for the optics, 94 empty bands): 49 s on 16 vCPUs (Intel Xeon).", "Together these used 60 vCPU-minutes."]}}